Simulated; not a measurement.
{"formula": "Mg2Pt5Ga", "space_group": "Pbam", "property": "electric field gradients and quadrupole couplings", "method": {"name": "r²SCAN", "program": "dft", "known_error": "These runs use's own PAW data, which differ from the ground state's."}, "notes": ["The gradients are for atoms at rest. Vzz is the tensor's principal value of largest size. A coupling is the size of eQVzz/h, for the isotope's tabulated quadrupole moment Q (Stone, IAEA, INDC(NDS)-0833, 2021). A site's number counts its element's sites in the structure's order.", "Spin–orbit coupling is left out, which can move the gradients at and beside Pt. In our tests it moved some heavy elements' by next to nothing, and Bi's in Bi₂Se₃ by over half."], "caution": "Some of these results are doubtful; see the notes after them.", "values": {"sites": {"Mg": {"Vzz_1e21_V_per_m2": 0.41, "asymmetry": 0.98, "isotope": "25Mg", "quadrupole_coupling_size_MHz": 1.98, "highest_NQR_line_MHz": 0.525}, "Pt1": {"Vzz_1e21_V_per_m2": 13.5, "asymmetry": 0.4, "Vzz_axis": "at 51° to its shortest bond (to Mg)"}, "Pt2": {"Vzz_1e21_V_per_m2": 9.73, "asymmetry": 0.71, "Vzz_axis": "at 51° to its shortest bond (to Ga)"}, "Pt3": {"Vzz_1e21_V_per_m2": -9.76, "asymmetry": 0.26, "Vzz_axis": "at 63° to its shortest bond (to Ga)"}, "Ga": {"Vzz_1e21_V_per_m2": 4.92, "asymmetry": 0.0, "isotope": "69Ga", "quadrupole_coupling_size_MHz": 20.3, "highest_NQR_line_MHz": 10.2}}}, "structure": {"cell": {"a": 5.5, "b": 10.846, "c": 4.025}, "sites": [["Mg", "4g", 0.1959, 0.1385, 0], ["Pt", "2b", 0, 0, 0.5], ["Pt", "4g", 0.2043, 0.3908, 0], ["Pt", "4h", 0.0482, 0.7427, 0.5], ["Ga", "2d", 0, 0.5, 0.5]], "relaxed_in": "r²SCAN", "starting_structure": "a calculated one from the Alexandria database"}, "ground_state": {"method": "r²SCAN", "program": "dft", "energy_above_hull_meV_per_atom": 0, "magnetic_order": "none"}, "notes_on_the_results": {"notes": ["By Löwdin's projections in the DFT code, Pt1's d orbitals hold 9.20 electrons, and dxy + dx²−y² − (dxz + dyz)/2 − dz² is −0.07, with z along the axis of Vzz; Pt2's d orbitals hold 9.17 electrons, and dxy + dx²−y² − (dxz + dyz)/2 − dz² is −0.05, with z along the axis of Vzz; Pt3's d orbitals hold 9.20 electrons, and dxy + dx²−y² − (dxz + dyz)/2 − dz² is +0.09, with z along the axis of Vzz. These counts move charge from anions to cations, so they compare only between sites with like neighbours, and to about 0.03 electron. A positive imbalance makes Vzz more positive, but uneven p orbitals, which aren't counted, often outweigh it.", "The gradient at Pt1, Pt2 and Pt3 is what is left of large parts that cancel.", "At Mg and Ga, a coarser mesh of k-points may change the gradient by up to a quarter, or by 0.04 × 10²¹ V/m² where it is small.", "We haven't compared a gradient at Pt1, Pt2 and Pt3 with measurement, so the known error doesn't cover it.", "Where the asymmetry is near 1, Vzz's sign and axis say little."]}, "run_times": {"this_property": ["r²SCAN single point with electric field gradients (16 atoms, 800 k-points): 3.0 min on 4 vCPUs (Intel Xeon).", "r²SCAN single point with electric field gradients on a coarser k-mesh as a check (16 atoms, 378 k-points): 1.8 min on 4 vCPUs (Intel Xeon).", "r²SCAN single point (16 atoms, 378 k-points): 27 s on 16 vCPUs (Intel Xeon).", "Together these used 26 vCPU-minutes."]}}